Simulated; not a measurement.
{"formula": "AuSnSbTe3", "space_group": "P2_1/m", "property": "orbital make-up of the electronic states", "method": {"name": "r²SCAN+rVV10, with Löwdin's projections of the states", "program": "our DFT code", "known_error": "In our tests on 61 crystals, our DFT code and VASP agreed within 0.05 eV on a centre and 1 point on a share nine times in ten, but another choice of orbitals often changes a share by 10 to 60% of itself, and typically moves a centre by 0.1 eV, or by 0.3 for an early metal's d and 0.7 for a metal's p."}, "notes": ["Our DFT code projects the states on free atoms' orbitals, made orthogonal by Löwdin's method, and our own script averages over energy, so counts and shares are approximate.", "A shell's centre is the mean energy of the middle 80% of its filled states, over all its element's atoms, and its marks are the means around their 10% and 90% points. Its count includes its share of the bonds, so a formally empty shell has one too.", "Energies are from the valence-band top, and states are counted down to −12 eV, or −17 for Sn 5s, Sn 5p, Sb 5s, Sb 5p, Te 5s and Te 5p. A shell may have gaps between its marks, so its centre is a mean and needn't be a level. Weight in a distant band can pull a mark far out, and the centre too.", "The shares of the highest filled and the lowest empty state are means over any states that are degenerate with them. Those within 0.3 eV can differ, since a flatter band nearby can outweigh that state.", "The rest of the states lies in shells that aren't named, such as most elements' outer s, or in no orbital, as between the atoms. Most metals' empty p shells aren't projected on, so their neighbours' counts and shares take in part of that weight.", "These states are calculated without spin–orbit coupling, which would split Au 5d, Sb 5p, Sn 5p and Te 5p.", "The remaining notes are on the crystal's structure and ground state.", "Without spin–orbit coupling, a narrow gap in r²SCAN+rVV10 of a compound of Sb, Te, Hg or Tl can be too wide as well as too narrow."], "values": {"filled_shells": {"Au 5d": {"electrons_per_atom": 9.7, "centre_eV": -4.49, "lower_mark_eV": -5.8, "upper_mark_eV": -2.5}, "Sn 5s": {"electrons_per_atom": 1.9, "centre_eV": -6.37, "lower_mark_eV": -9.2, "upper_mark_eV": -1.6}, "Sn 5p": {"electrons_per_atom": 2.0, "centre_eV": null, "lower_mark_eV": null, "upper_mark_eV": -1.2}, "Sb 5s": {"electrons_per_atom": 1.9, "centre_eV": -8.96, "lower_mark_eV": -12.6, "upper_mark_eV": -1.9}, "Sb 5p": {"electrons_per_atom": 2.7, "centre_eV": null, "lower_mark_eV": null, "upper_mark_eV": -1.7}, "Te 5s": {"electrons_per_atom": 1.9, "centre_eV": -11.31, "lower_mark_eV": -12.5, "upper_mark_eV": -6.5}, "Te 5p": {"electrons_per_atom": 4.3, "centre_eV": -2.82, "lower_mark_eV": -6.2, "upper_mark_eV": -0.8}}, "shares_within_0.3_eV_of_the_valence_band_top_percent": {"Te 5p": 70, "Sb 5s": 8, "Sn 5s": 7, "Au 5d": 6, "Sn 5p": 3, "Sb 5p": 3, "Te 5s": 1, "the rest": 3}, "shares_within_0.3_eV_of_the_conduction_band_bottom_percent": {"Sn 5p": 38, "Te 5p": 23, "Sb 5p": 21, "Te 5s": 4, "Au 5d": 4, "Sn 5s": 1, "the rest": 10}, "shares_of_the_highest_filled_state_percent": {"Te 5p": 72, "Sn 5s": 9, "Sb 5s": 8, "Au 5d": 7, "Sb 5p": 2, "the rest": 3}, "shares_of_the_lowest_empty_state_percent": {"Sn 5p": 42, "Sb 5p": 19, "Te 5p": 16, "Te 5s": 6, "Au 5d": 4, "Sn 5s": 1, "the rest": 11}}, "structure": {"cell": {"a": 8.457, "b": 4.308, "c": 10.024, "beta": 101.34}, "sites": [["Au", "2e", 0.0767, 0.25, 0.082], ["Sn", "2e", 0.1768, 0.25, 0.804], ["Sb", "2e", 0.6659, 0.25, 0.638], ["Te", "2e", 0.0777, 0.25, 0.3579], ["Te", "2e", 0.5869, 0.25, 0.3426], ["Te", "2e", 0.7152, 0.25, 0.9688]], "relaxed_in": "r²SCAN+rVV10", "starting_structure": "a calculated one from the Alexandria database"}, "ground_state": {"method": "r²SCAN+rVV10", "program": "our DFT code", "energy_above_hull_meV_per_atom": 84, "magnetic_order": "none"}, "notes_on_the_results": {"notes": ["Part of Sn 5p lies far down, among the s bands, which pull its lower mark down to −10.3 eV, and can pull its centre too, which comes out at −3.81 eV, so neither is given as a value.", "Part of Sb 5p lies far down, among the s bands, which pull its lower mark down to −9.7 eV, and can pull its centre too, which comes out at −4.09 eV, so neither is given as a value."]}, "run_times": {"this_property": ["Our DFT code, r²SCAN+rVV10 single point with density of states (12 atoms, 84 k-points, 546-point k-mesh for the density of states): 40 s on 16 vCPUs (AMD EPYC)."]}}